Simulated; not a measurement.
{"formula": "FeAl2B2", "space_group": "P4/mbm", "property": "orbital make-up of the electronic states", "method": {"name": "r²SCAN, with Löwdin's projections of the states", "program": "our DFT code", "known_error": "In our tests on 61 crystals, our DFT code and VASP agreed within 0.05 eV on a centre and 1 point on a share nine times in ten, but another choice of orbitals often changes a share by 10 to 60% of itself, and typically moves a centre by 0.1 eV, or by 0.3 for an early metal's d and 0.7 for a metal's p."}, "notes": ["Our DFT code projects the states on free atoms' orbitals, made orthogonal by Löwdin's method, and our own script averages over energy, so counts and shares are approximate.", "A shell's centre is the mean energy of the middle 80% of its filled states, over all its element's atoms, and its marks are the means around their 10% and 90% points. Its count includes its share of the bonds, so a formally empty shell has one too.", "Energies are from the Fermi level, and states are counted down to −12 eV, or −17 for Al 3p and B 2p. A shell may have gaps between its marks, so its centre is a mean and needn't be a level. Weight in a distant band can pull a mark far out, and the centre too.", "Densities of states are of both spins, and are converged to about 5%, except beside narrow peaks and in dips. Those at the Fermi level are averaged over about 0.1 eV, so beside a steep edge they take in its tail.", "The rest of the states lies in shells that aren't named, such as most elements' outer s, or in no orbital, as between the atoms. Most metals' empty p shells aren't projected on, so their neighbours' counts and shares take in part of that weight.", "The remaining notes are on the crystal's structure and ground state.", "r²SCAN puts the magnetic metals Cr, Fe and Co too low in energy beside many of their compounds, so one that has been made can seem unstable, most of all where that element is among its competing phases.", "r²SCAN can give a metal moments that are too large, or that the real one lacks, and can choose the wrong order."], "caution": "The crystal's structure or ground state is in some doubt; see the notes after the results.", "structure": {"cell": {"a": 5.497, "c": 3.153}, "sites": [["Fe", "2a", 0, 0, 0], ["Al", "4h", 0.1855, 0.6855, 0.5], ["B", "4g", 0.3906, 0.8906, 0]], "relaxed_in": "r²SCAN", "starting_structure": "a calculated one from the Alexandria database"}, "values": {"filled_shells": {"Fe 3d": {"electrons_per_atom": 7.0, "centre_eV": -1.76, "lower_mark_eV": -4.1, "upper_mark_eV": -0.5}, "Al 3p": {"electrons_per_atom": 1.8, "centre_eV": -5.98, "lower_mark_eV": -11.8, "upper_mark_eV": -1.9}, "B 2p": {"electrons_per_atom": 2.8, "centre_eV": -4.45, "lower_mark_eV": -9.3, "upper_mark_eV": -0.9}}, "states_at_the_fermi_level_per_eV_per_atom": 0.3, "mean_states_per_eV_per_atom_in_ranges_from_the_fermi_level": {"−1.5 to 0 eV": 0.66, "−0.3 to 0 eV": 0.41, "0 to 0.3 eV": 0.21, "0 to 1.5 eV": 0.23}, "shares_at_the_fermi_level_percent": {"Fe 3d": 51, "B 2p": 34, "Al 3p": 5, "the rest": 10}, "states_at_the_fermi_level_per_eV_per_atom_of_its_element": {"Fe 3d": 0.77, "Al 3p": 0.04, "B 2p": 0.25}}, "ground_state": {"method": "r²SCAN", "program": "our DFT code", "energy_above_hull_meV_per_atom": 66, "magnetic_order": "antiferromagnetic", "kind_of_order_is_decided_in_this_method": false}, "notes_on_the_results": {"notes": ["Within 1.5 eV of the Fermi level the density of states, per eV and atom and averaged over about 0.1 eV, is highest (0.88) at −0.95 eV. Within 1.5 eV of the Fermi level it is lowest (0.16) at +0.90 eV.", "The remaining notes are on the crystal's structure and ground state.", "The magnetic order is undecided, since the lowest states are too close to rank with confidence."]}, "run_times": {"this_property": ["Our DFT code, r²SCAN single point with density of states (10 atoms, 539 k-points, 3,024-point k-mesh for the density of states, spin-polarised): 26 s on 16 vCPUs (AMD EPYC)."]}}